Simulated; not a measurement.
{"title": "Ge₂H₅* → GeH₂* + GeH₃*, at the two atoms of one dimer (Si–Ge₂H₅ and Si–H) on Si(001)-2×1", "sort": "decomposition of an adsorbed fragment", "process": "epitaxy on Si from the vapour, or its doping, pretreatment or contamination", "equation": "Ge₂H₅* → GeH₂* + GeH₃*", "surface": "Si(001)-2×1: rows of dimers, eight to a cell. It is clean but for the reacting site. The site is the two atoms of one dimer (Si and Si), of which the first bears Ge₂H₅ and the second H. In the equation, * marks a group on the surface.", "series": [{"series": "decomposition of an adsorbed fragment, as the reaction changes (crystal: Si; face: (001)-2×1; cover of the other sites: none; site: the two atoms of one dimer; other atom's group: H)", "what_changes": "the reaction", "here": "Ge₂H₅* → GeH₂* + GeH₃*, at the two atoms of one dimer (Si–Ge₂H₅ and Si–H)"}, {"series": "decomposition of an adsorbed fragment, as the crystal changes (reaction: Ge₂H₅* → GeH₂* + GeH₃*; face: (001)-2×1; cover of the other sites: none; site: the two atoms of one dimer; other atom's group: H)", "what_changes": "the crystal", "here": "Si, at the two atoms of one dimer (Si–Ge₂H₅ and Si–H)"}, {"series": "decomposition of an adsorbed fragment, as the crystal changes (reaction: Ge₂H₅* → GeH₂* + GeH₃*; face: (001)-2×1; cover of the other sites: none; other atom's group: H; strain: that of growth on Si; at the two atoms of one dimer (Si–Ge₂H₅ and Si–H))", "what_changes": "the crystal", "here": "Si"}, {"series": "decomposition of an adsorbed fragment, as the face changes (reaction: Ge₂H₅* → GeH₂* + GeH₃*; crystal: Si; cover of the other sites: none; other atom's group: H)", "what_changes": "the face", "here": "(001)-2×1, at the two atoms of one dimer (Si–Ge₂H₅ and Si–H)"}, {"series": "decomposition of an adsorbed fragment, as the site changes (reaction: Ge₂H₅* → GeH₂* + GeH₃*; crystal: Si; face: (001)-2×1; cover of the other sites: none; other atom's group: H)", "what_changes": "the site", "here": "at the two atoms of one dimer (Si–Ge₂H₅ and Si–H)"}, {"series": "decomposition of an adsorbed fragment, as the top layers change (reaction: Ge₂H₅* → GeH₂* + GeH₃*; crystal: Si; face: (001)-2×1; cover of the other sites: none; site: the two atoms of one dimer; other atom's group: H)", "what_changes": "the top layers", "here": "the crystal's own, at the two atoms of one dimer (Si–Ge₂H₅ and Si–H)"}], "method": {"slab": "The slab has 7 atomic layers, and was built at the bulk's r²SCAN+rVV10 lattice constants. Its lowest two layers are held, as is the underside's ending of H. The top's reconstruction and cover were chosen, and weren't tested against others. For this record DFT relaxed all but the 64 held atoms of the slab's 152 (Ge₂Si₁₁₂H₃₈), in a periodic cell of 15.37 by 15.37 Å at 90° (2.36 nm²) that is 25 Å high.", "dft": "Plane-wave PAW DFT in our DFT code, with a cutoff of 510 eV (around which the plane waves fade out), the single k-point (0.25, 0.25), Gaussian smearing of 0.02 eV and a dipole correction. Structures were converged on r²SCAN+rVV10's own forces, to 0.03 eV/Å unless a doubt says otherwise, by our optimiser, in which a learned potential only chooses the next point. Each energy is then a single point with a search for lower electronic states, magnetic ones included. The values in HSE06-D3(BJ), rev-vdW-DF2 and RPBE are such single points on r²SCAN+rVV10's structures, and not those methods' own minima or saddles. RPBE has no dispersion term, so can put a state that dispersion binds, as it does a large adsorbed molecule, far too high.", "search": "Paths were searched with the potential PET-MAD (PET-MAD-S 1.6, learned from r²SCAN without spin), with D3(BJ) added. From 13 choices of reacting atoms it relaxed 152 poses with the bonds half made, tried to climb from 22 of them to saddles, and drove the bonds from 26 other starts, and found 3 paths, repeats included. The choices were of these sorts: the group's GeH₃ moves to a surface Si atom that is two bonds from its site, and its Ge atom bonds to a surface Si atom that is bonded to its site; the group's GeH₃ moves to a surface Si atom that is two bonds from its site, and its Ge atom bonds to a surface Si atom that is two bonds from its site; the group's GeH₃ moves to a surface Si atom that is two bonds from its site, and its Ge atom bonds to a surface Si atom that is three or more bonds from its site; the group's GeH₃ moves to a surface Si atom that is three or more bonds from its site, and its Ge atom bonds to a surface Si atom that is bonded to its site; the group's GeH₃ moves to a surface Si atom that is three or more bonds from its site, and its Ge atom bonds to a surface Si atom that is two bonds from its site; the group's GeH₃ moves to a surface Si atom that is three or more bonds from its site, and its Ge atom bonds to a surface Si atom that is three or more bonds from its site. 3 of the lowest paths were then tried in DFT. The record gives one that runs downhill from the gas if there is one, and otherwise the lowest, preferring those without side reactions. Each saddle has a negative curvature in DFT, and was followed down on both sides. A lower path, or another reaction altogether, may exist.", "zero_point_terms": "They are harmonic, from the vibrations of 14 atoms at and around the reacting bonds, with all the others held. Each is for r²SCAN+rVV10's own states, and needn't suit a method whose value is between others. ", "warnings": "The optimiser's points go through the program's interface for dynamics, which can warn of a trajectory's energy whenever the search jumps to an unrelated structure. A real change of electronic state at a given structure shows against its single point, and is then listed as a doubt."}, "known_errors": ["This sort of step missed our check against measurements. Against a barrier that we estimated from the measured lifetime of SiH₃ on Si(001) and an assumed prefactor, with zero-point terms added and the lowest of our mechanisms, r²SCAN+rVV10 was 0.34 eV too low (36% of its size). On the same structures the error was 0.34 eV (37%) in HSE06-D3(BJ), 0.53 eV (56%) in rev-vdW-DF2, 0.40 eV (43%) in RPBE.", "In 94 random steps of this kind, a second search with two to four times the tries found a path more than 0.1 eV lower, or one with no barrier, in 6, where barriers averaged 1.0 eV. Six slower ones hadn't ended, and neither search can find a mechanism that wasn't among its routes.", "On our structures, mostly of non-metals, VASP's single points repeated 133 of r²SCAN+rVV10's barriers to 0.008 eV on average (1% of their mean size), and 159 reaction energies to 0.012 eV (1%). A finer k-mesh moved such values by under 0.01 eV on average (under 1%), and by 0.17 eV at most.", "Energies are electronic ones, extrapolated to no smearing, with no zero-point, thermal or entropy terms and no spin–orbit coupling. They hold for this slab and coverage, and the slab's size wasn't varied for this case."], "doubts": ["Some of these results are doubtful; see the notes after them."], "reacting_bonds": {"site_and_mechanism": "the group's GeH₃ moves to a surface Si atom that is two bonds from its site, and its Ge atom bonds to a surface Si atom that is three or more bonds from its site", "bonds_to_form": ["Ge147–Si7", "Ge146–Si8"], "bonds_to_break": ["Ge146–Ge147"]}, "outcome": "Two saddles were found on the path.", "values": [{"quantity": "barrier, with further reactions", "definition": "The energy of saddle 2 less that of the path's start. It's the path's largest rise from a minimum to a later saddle. It isn't that of the equation as written, since other bonds have changed too (in saddle 2, Si11–Ge146 and Ge147–H150 parted; in the path's start, Si11–Ge146 and Ge147–H150 parted).", "eV": {"r²SCAN+rVV10": 1.48, "HSE06-D3(BJ)": 1.49, "rev-vdW-DF2": 1.17, "RPBE": 1.3}, "agreement": "The slab's 3 methods with dispersion span 0.32 eV, or 22% of r²SCAN+rVV10's value.", "zero_point_term_to_add_eV": {"r²SCAN+rVV10": -0.02}}, {"quantity": "reverse barrier, with further reactions", "definition": "The energy of saddle 1 less that of intermediate 1. It's the largest such rise on the way back from the path's end. It isn't that of the equation as written, since other bonds have changed too (in saddle 1, Si11–Ge146 and Ge147–H150 parted; in intermediate 1, Si11–Ge146 and Ge147–H150 parted).", "eV": {"r²SCAN+rVV10": 0.46, "HSE06-D3(BJ)": 0.51, "rev-vdW-DF2": 0.43, "RPBE": 0.48}, "agreement": "The slab's 3 methods with dispersion span 0.08 eV, or 17% of r²SCAN+rVV10's value.", "zero_point_term_to_add_eV": {"r²SCAN+rVV10": -0.03}}, {"quantity": "reaction energy, with further reactions", "definition": "The energy of the path's end less that of the surface before the step. It's negative where the step releases energy. The product is the minimum in which this path ends, and may not be the lowest. It isn't that of the equation as written, since other bonds have changed too (in the path's end, Si11–Ge146 and Ge147–H150 parted).", "eV": {"r²SCAN+rVV10": -0.28, "HSE06-D3(BJ)": -0.16, "rev-vdW-DF2": -0.19, "RPBE": -0.16}, "agreement": "The slab's 3 methods with dispersion agree on the sign, and span 0.12 eV, or 43% of r²SCAN+rVV10's value. RPBE, without dispersion, has the same sign as r²SCAN+rVV10.", "zero_point_term_to_add_eV": {"r²SCAN+rVV10": 0.01}}, {"quantity": "reaction energy to the lowest product found", "definition": "The same equation's energy, to the lowest product of a separate search over sites and conformers, which was built by rule and relaxed by DFT. No path to that product was calculated. This case's series take this value. Its route or site, before it relaxed: the group's Ge atom bridges to a Si atom of the next dimer along the row, and what it loses takes that dimer's other atom. In it Si15 is bonded to Si27, Si16, Si31 and Ge146; Si16 is bonded to Si28, Si32, Ge147 and Si15; Ge146 is bonded to H152, H151, Si11 and Si15; Ge147 is bonded to H149, H148, H150 and Si16.", "eV": {"r²SCAN+rVV10": -0.78, "HSE06-D3(BJ)": -0.74, "rev-vdW-DF2": -0.69, "RPBE": -0.77}, "agreement": "The slab's 3 methods with dispersion agree on the sign, and span 0.09 eV, or 12% of r²SCAN+rVV10's value. RPBE, without dispersion, has the same sign as r²SCAN+rVV10."}], "notes": ["The search met a form of the surface 0.06 eV below the one that it began from, and energies count from the lower. A state that doesn't share that form may be too high by about as much.", "No rate is given, since the barrier or the vibrations that were calculated don't support one.", "HSE06-D3(BJ)'s values are less sure, since the program warned of the surface before the step, the path's start, saddle 1, intermediate 1, saddle 2 and the path's end (dispersion reference change)."], "states": {"about": "All of these are r²SCAN+rVV10's, unless a key names another method. An atom's number is its place in the cell, and a bonded neighbour is any atom within about 1.3 times the sum of the covalent radii, which at a saddle can be a mere contact. Energies count from the surface before the step, with any arriving gas far away. An imaginary wavenumber is from DFT's curvature along a direction that the optimiser's model gave, so its size is a lower limit. Stiff vibrations are the harmonic ones above 1300 cm⁻¹, of the atoms around the reacting bonds alone. Bader's charges are left out where their basins were doubtful, and on a slab with covalent bonds between like atoms, where their signs can mislead. Löwdin's are on another scale, and are too positive by the electrons that their orbitals miss, as their mean shows. Atoms' moments are Hirshfeld's. A slab's gap and edges are those of the whole thin slab at its k-points, surface states and underside included, so they aren't the material's own. Those points omit Γ, so they can overstate even the slab's gap, and serve only to compare states. The dipole is the whole cell's, and is positive where its positive end is on top.", "in_order": [{"state": "the surface before the step", "is": "a minimum", "energy_eV": 0.0, "lengths_Å": {"Ge147–Si7": 5.12, "Ge146–Si8": 5.71, "Ge146–Ge147": 2.43}, "stiff_vibrations_per_cm": [1673, 2091, 2109, 2121, 2138], "bonded_neighbours_Å": {"Si7": "Si8 2.32, Si19 2.38, Si23 2.39", "Si8": "Si7 2.32, Si20 2.33, Si24 2.33", "Ge146": "H152 1.53, H151 1.53, Si11 2.38, Ge147 2.43", "Ge147": "H148 1.52, H149 1.53, H150 1.63, Ge146 2.43"}, "loewdin_charges_e": {"Si7": -0.15, "Si8": 0.23, "Ge146": 0.16, "Ge147": 0.39, "mean of all atoms": 0.04}, "gap_eV": {"r²SCAN+rVV10": 0.75, "HSE06-D3(BJ)": 1.13}, "band_edges_from_the_vacuum_eV": {"r²SCAN+rVV10": {"highest_filled": -5.07, "lowest_empty": -4.32}, "HSE06-D3(BJ)": {"highest_filled": -5.23, "lowest_empty": -4.11}}, "dipole_e_Å": 0.06}, {"state": "the path's start", "is": "a minimum", "energy_eV": -1.74, "lengths_Å": {"Ge147–Si7": 3.84, "Ge146–Si8": 3.94, "Ge146–Ge147": 2.45}, "stiff_vibrations_per_cm": [2074, 2097, 2110, 2119, 2127], "bonded_neighbours_Å": {"Si7": "Si23 2.35, Si19 2.37, Si8 2.40, Ge146 2.39", "Si8": "Si20 2.34, Si24 2.34, Si7 2.40", "Ge146": "H152 1.53, H151 1.53, Si7 2.39, Ge147 2.45", "Ge147": "H149 1.53, H148 1.53, Si11 2.39, Ge146 2.45"}, "loewdin_charges_e": {"Si7": 0.05, "Si8": 0.04, "Ge146": 0.17, "Ge147": 0.16, "mean of all atoms": 0.04}, "moments_muB": {"cell": 0.0, "Si16": 0.59, "Si8": -0.58}, "gap_eV": {"r²SCAN+rVV10": 0.66, "HSE06-D3(BJ)": 1.03}, "dipole_e_Å": -0.1, "other_bonds_since_the_reactants": "Si7–Ge146, Si11–Ge147 and Si15–H150 formed, and Si10–H150, Si11–Ge146 and Ge147–H150 parted"}, {"state": "saddle 1", "is": "a saddle", "energy_eV": -0.45, "lengths_Å": {"Ge147–Si7": 3.76, "Ge146–Si8": 2.67, "Ge146–Ge147": 2.48}, "angles_deg": {"Ge146–Ge147–Si7": 46, "Ge147–Ge146–Si8": 121}, "imaginary_wavenumber_per_cm": 226, "stiff_vibrations_per_cm": [2056, 2086, 2103, 2109, 2112], "bonded_neighbours_Å": {"Si7": "Si8 2.25, Si23 2.32, Si19 2.34, Ge146 2.73", "Si8": "Si7 2.25, Si24 2.34, Si20 2.35, Ge146 2.67", "Ge146": "H151 1.53, H152 1.54, Ge147 2.48, Si8 2.67, Si7 2.73", "Ge147": "H149 1.53, H148 1.53, Si11 2.39, Ge146 2.48"}, "loewdin_charges_e": {"Si7": 0.15, "Si8": 0.12, "Ge146": 0.12, "Ge147": 0.22, "mean of all atoms": 0.04}, "gap_eV": {"r²SCAN+rVV10": 0.39, "HSE06-D3(BJ)": 0.67}, "dipole_e_Å": -0.06, "other_bonds_since_the_reactants": "Si11–Ge147 and Si15–H150 formed, and Si10–H150, Si11–Ge146 and Ge147–H150 parted"}, {"state": "intermediate 1", "is": "a minimum", "energy_eV": -0.91, "lengths_Å": {"Ge147–Si7": 3.87, "Ge146–Si8": 2.41, "Ge146–Ge147": 2.5}, "stiff_vibrations_per_cm": [2076, 2090, 2101, 2111, 2112], "bonded_neighbours_Å": {"Si7": "Si19 2.27, Si23 2.30, Si8 2.35, Si35 2.92", "Si8": "Si7 2.35, Si24 2.37, Si20 2.39, Ge146 2.41", "Ge146": "H152 1.53, H151 1.53, Si8 2.41, Ge147 2.50", "Ge147": "H149 1.53, H148 1.53, Si11 2.40, Ge146 2.50"}, "loewdin_charges_e": {"Si7": 0.21, "Si8": 0.05, "Ge146": 0.17, "Ge147": 0.18, "mean of all atoms": 0.04}, "gap_eV": {"r²SCAN+rVV10": 0.39, "HSE06-D3(BJ)": 0.72}, "dipole_e_Å": -0.15, "other_bonds_since_the_reactants": "Si7–Si35, Si11–Ge147 and Si15–H150 formed, and Si10–H150, Si11–Ge146 and Ge147–H150 parted"}, {"state": "saddle 2", "is": "a saddle", "energy_eV": -0.26, "lengths_Å": {"Ge147–Si7": 2.71, "Ge146–Si8": 2.31, "Ge146–Ge147": 3.04}, "angles_deg": {"Ge146–Ge147–Si7": 55, "Ge147–Ge146–Si8": 103}, "imaginary_wavenumber_per_cm": 53, "stiff_vibrations_per_cm": [2023, 2043, 2108, 2110, 2139], "bonded_neighbours_Å": {"Si7": "Si23 2.35, Si19 2.41, Si8 2.42, Ge146 2.66, Ge147 2.71", "Si8": "Ge146 2.31, Si24 2.34, Si20 2.35, Si7 2.42", "Ge146": "H152 1.52, H151 1.53, Si8 2.31, Si7 2.66, Ge147 3.04", "Ge147": "H149 1.54, H148 1.54, Si11 2.44, Si7 2.71, Ge146 3.04"}, "loewdin_charges_e": {"Si7": 0.07, "Si8": 0.07, "Ge146": 0.3, "Ge147": 0.23, "mean of all atoms": 0.04}, "gap_eV": {"r²SCAN+rVV10": 0.39, "HSE06-D3(BJ)": 0.75}, "dipole_e_Å": 0.1, "other_bonds_since_the_reactants": "Si11–Ge147 and Si15–H150 formed, and Si10–H150, Si11–Ge146 and Ge147–H150 parted"}, {"state": "the path's end", "is": "a minimum", "energy_eV": -0.28, "lengths_Å": {"Ge147–Si7": 2.61, "Ge146–Si8": 2.28, "Ge146–Ge147": 3.37}, "stiff_vibrations_per_cm": [2033, 2058, 2110, 2115, 2148], "bonded_neighbours_Å": {"Si7": "Si23 2.38, Si19 2.42, Si8 2.52, Ge147 2.61, Ge146 2.63", "Si8": "Ge146 2.28, Si24 2.33, Si20 2.34, Si7 2.52", "Ge146": "H152 1.52, H151 1.52, Si8 2.28, Si7 2.63", "Ge147": "H149 1.54, H148 1.54, Si11 2.43, Si7 2.61, Si23 2.99"}, "loewdin_charges_e": {"Si7": 0.0, "Si8": 0.12, "Ge146": 0.31, "Ge147": 0.25, "mean of all atoms": 0.04}, "gap_eV": {"r²SCAN+rVV10": 0.38, "HSE06-D3(BJ)": 0.73}, "dipole_e_Å": 0.1, "other_bonds_since_the_reactants": "Si7–Ge146, Si11–Ge147, Si15–H150 and Si23–Ge147 formed, and Si10–H150, Si11–Ge146 and Ge147–H150 parted"}]}, "structures": {"about": "Positions in Å of the reacting groups and the atoms that hold them, with the vacuum along +z. The slab is periodic in its plane, so two bonded atoms may be printed a cell apart. The minima and saddles are r²SCAN+rVV10's.", "the path's start": "Si7 8.34 3.89 14.98; Si8 10.74 3.88 14.93; Si11 8.37 7.63 14.98; Si19 7.78 1.89 13.85; Si20 11.44 1.97 13.78; Si23 7.82 5.76 13.66; Si24 11.43 5.78 13.75; Ge146 7.55 4.55 17.14; Ge147 7.37 6.99 17.05; H148 5.88 7.35 16.99; H149 7.98 7.65 18.29; H151 6.16 3.96 17.42; H152 8.50 4.12 18.26", "saddle 1": "Si7 8.43 3.85 14.54; Si8 10.68 3.87 14.70; Si11 8.47 7.65 14.98; Si19 7.77 1.72 13.81; Si20 11.44 1.85 13.78; Si23 7.79 5.87 13.61; Si24 11.44 5.84 13.71; Ge146 9.44 4.57 16.97; Ge147 8.01 6.60 17.07; H148 6.57 6.10 17.20; H149 8.41 7.34 18.35; H151 8.99 3.41 17.87; H152 10.80 5.05 17.50", "saddle 2": "Si7 8.39 3.98 14.79; Si8 10.81 3.88 14.79; Si11 8.42 7.57 14.93; Si19 7.78 1.84 13.87; Si20 11.42 1.86 13.76; Si23 7.87 5.84 13.45; Si24 11.46 5.84 13.68; Ge146 9.97 4.14 16.92; Ge147 7.53 5.91 16.48; H148 6.06 5.62 16.12; H149 7.61 5.88 18.02; H151 9.47 2.97 17.76; H152 10.15 5.40 17.76", "the path's end": "Si7 8.32 3.99 14.93; Si8 10.84 3.89 14.77; Si11 8.41 7.58 14.94; Si19 7.78 1.88 13.88; Si20 11.41 1.87 13.73; Si23 7.91 5.82 13.47; Si24 11.46 5.86 13.68; Ge146 10.05 3.90 16.91; Ge147 7.41 5.93 16.42; H148 5.91 5.81 16.07; H149 7.54 5.81 17.94; H151 9.65 2.61 17.61; H152 9.98 5.12 17.82"}, "notes_on_the_results": {"doubts": ["As relaxed, the path's start differs from the surface as it was built and described: it has gained 2 Si–Ge bonds and 1 Si–H bond and has lost 1 Ge–H bond and 1 Si–Ge bond.", "As the surface before the step was relaxed, Si10–H150 formed, so it may differ from its description.", "The program warned of the lowest product in HSE06-D3(BJ) (dispersion reference change).", "By the path's start, Si15–H150 formed, and Si10–H150, Si11–Ge146 and Ge147–H150 parted too. The equation doesn't show that, and the energies include it.", "A lower electronic state turned up at the path's start, and was relaxed there. The path itself was followed in a higher one.", "The barrier counts from the path's start, in which a bond has already changed, and which lies 1.74 eV below the surface from which the reaction energy counts."]}, "run_times": ["relaxations with the learned potential PET-MAD and D3(BJ) (152 atoms): 117 s on 8 vCPUs (AMD EPYC).", "r²SCAN+rVV10 relaxation in our DFT code, with the learned potential PET-MAD choosing the steps, 13 runs (152 atoms): 77 to 1,562 s each on 16 vCPUs (AMD EPYC, Intel Xeon).", "r²SCAN+rVV10 single point in our DFT code, with a search for lower electronic states, 18 runs (152 atoms): 142 to 1,417 s each on 16 vCPUs (AMD EPYC, Intel Xeon).", "search for the step's paths with the learned potential PET-MAD and D3(BJ) (152 atoms): 8,608 s on 16 vCPUs (AMD EPYC).", "r²SCAN+rVV10 search for saddles and their ends in our DFT code, with the learned potential PET-MAD choosing the steps (152 atoms): 4,023 s on 16 vCPUs (Intel Xeon).", "rev-vdW-DF2 single point in our DFT code, with a search for lower electronic states, 3 runs (152 atoms): 78 to 116 s each on 16 vCPUs (AMD EPYC).", "RPBE single point in our DFT code, with a search for lower electronic states, 3 runs (152 atoms): 62 to 123 s each on 16 vCPUs (AMD EPYC, Intel Xeon).", "HSE06-D3(BJ) single point in our DFT code, with a search for lower electronic states (152 atoms): 27 s on one H100.", "rev-vdW-DF2 single points on 4 structures in our DFT code, with a search for lower electronic states (152 atoms): 749 s on 16 vCPUs (Intel Xeon).", "RPBE single points on 4 structures in our DFT code, with a search for lower electronic states (152 atoms): 611 s on 16 vCPUs (AMD EPYC).", "HSE06-D3(BJ) single points on 4 structures in our DFT code, with a search for lower electronic states (152 atoms): 74 s on one H200.", "r²SCAN+rVV10 force constants by finite differences in our DFT code, 6 runs (152 atoms): 837 to 5,368 s each on 16 vCPUs (AMD EPYC, Intel Xeon).", "HSE06-D3(BJ) single point in our DFT code, with a search for lower electronic states (152 atoms): 20 s on one H200.", "search for the lowest product with the learned potential PET-MAD and D3(BJ) (152 atoms): 950 s on 16 vCPUs (AMD EPYC).", "HSE06-D3(BJ) single point in our DFT code, with a search for lower electronic states (152 atoms): 734 s on 16 vCPUs (AMD EPYC)."]}